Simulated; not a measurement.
{"formula": "Mn2CoGe", "space_group": "P4/mmm", "property": "orbital make-up of the electronic states", "method": {"name": "r²SCAN, with Löwdin's projections of the states", "program": "our DFT code", "known_error": "In our tests on 61 crystals, our DFT code and VASP agreed within 0.05 eV on a centre and 1 point on a share nine times in ten, but another choice of orbitals often changes a share by 10 to 60% of itself, and typically moves a centre by 0.1 eV, or by 0.3 for an early metal's d and 0.7 for a metal's p."}, "notes": ["Our DFT code projects the states on free atoms' orbitals, made orthogonal by Löwdin's method, and our own script averages over energy, so counts and shares are approximate.", "A shell's centre is the mean energy of the middle 80% of its filled states, over all its element's atoms, and its marks are the means around their 10% and 90% points. Its count includes its share of the bonds, so a formally empty shell has one too.", "Energies are from the Fermi level, and states are counted down to −12 eV, or −17 for Ge 4s and Ge 4p. A shell may have gaps between its marks, so its centre is a mean and needn't be a level. Weight in a distant band can pull a mark far out, and the centre too.", "Densities of states are of both spins, and are converged to about 5%, except beside narrow peaks and in dips. Those at the Fermi level are averaged over about 0.1 eV, so beside a steep edge they take in its tail.", "The rest of the states lies in shells that aren't named, such as most elements' outer s, or in no orbital, as between the atoms. Most metals' empty p shells aren't projected on, so their neighbours' counts and shares take in part of that weight.", "The remaining notes are on the crystal's structure and ground state.", "r²SCAN puts the magnetic metals Cr, Fe and Co too low in energy beside many of their compounds, so one that has been made can seem unstable, most of all where that element is among its competing phases.", "r²SCAN can give a metal moments that are too large, or that the real one lacks, and can choose the wrong order.", "r²SCAN's large moments on Mn made several metals' volumes over 5% too large in our tests."], "caution": "The crystal's structure or ground state is in some doubt; see the notes after the results.", "structure": {"cell": {"a": 4.032, "c": 3.28}, "sites": [["Mn", "2e", 0, 0.5, 0.5], ["Co", "1a", 0, 0, 0], ["Ge", "1c", 0.5, 0.5, 0]], "relaxed_in": "r²SCAN", "starting_structure": "a calculated one from the Alexandria database"}, "values": {"filled_shells": {"Mn 3d": {"electrons_per_atom": 5.7, "centre_eV": -2.92, "lower_mark_eV": -4.9, "upper_mark_eV": -1.1}, "Co 3d": {"electrons_per_atom": 7.8, "centre_eV": -2.7, "lower_mark_eV": -4.5, "upper_mark_eV": -1.4}, "Ge 4s": {"electrons_per_atom": 1.5, "centre_eV": -9.87, "lower_mark_eV": -11.5, "upper_mark_eV": -4.2}, "Ge 4p": {"electrons_per_atom": 3.4, "centre_eV": -4.41, "lower_mark_eV": -6.8, "upper_mark_eV": -1.4}}, "states_at_the_fermi_level_per_eV_per_atom": 0.29, "mean_states_per_eV_per_atom_in_ranges_from_the_fermi_level": {"−1.5 to 0 eV": 0.56, "−0.3 to 0 eV": 0.31, "0 to 0.3 eV": 0.39, "0 to 1.5 eV": 0.71}, "shares_at_the_fermi_level_percent": {"Mn 3d": 43, "Ge 4p": 26, "Co 3d": 13, "Ge 4s": 4, "the rest": 14}, "states_at_the_fermi_level_per_eV_per_atom_of_its_element": {"Mn 3d": 0.25, "Co 3d": 0.15, "Ge 4s": 0.046, "Ge 4p": 0.29}}, "ground_state": {"method": "r²SCAN", "program": "our DFT code", "energy_above_hull_meV_per_atom": 43, "magnetic_order": "ferromagnetic"}, "notes_on_the_results": {"notes": ["Within 1.5 eV of the Fermi level the density of states, per eV and atom and averaged over about 0.1 eV, is highest (1.39) at the upper end of that range. Within 1.5 eV of the Fermi level it is lowest (0.28) at −0.05 eV.", "The remaining notes are on the crystal's structure and ground state.", "The crystal's relaxation moved far from the starting structure."]}, "run_times": {"this_property": ["Our DFT code, r²SCAN single point with density of states (4 atoms, 891 k-points, 5,120-point k-mesh for the density of states, spin-polarised): 54 s on 4 vCPUs (AMD EPYC)."]}}